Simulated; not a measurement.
{"formula": "Na4FePtO6", "space_group": "C2", "property": "orbital make-up of the electronic states", "method": {"name": "r²SCAN+U (U = 2.5 eV on Fe), with Löwdin's projections of the states", "program": "our DFT code", "known_error": "In our tests on eleven compounds of Cr to Ni, VASP's U, which acts on other orbitals than our DFT code's, gave the d states 1 to 9 points more of the valence edge, in one made the lowest empty state another band's, and moved the d states' centre up by up to 0.4 eV and the anion's p down by up to 0.6 in the five where those were compared, while another choice of orbitals often changes a share by 10 to 60% of itself."}, "notes": ["Our DFT code projects the states on free atoms' orbitals, made orthogonal by Löwdin's method, and our own script averages over energy, so counts and shares are approximate.", "A shell's centre is the mean energy of the middle 80% of its filled states, over all its element's atoms, and its marks are the means around their 10% and 90% points. Its count includes its share of the bonds, so a formally empty shell has one too.", "What a shell has below the lowest energy that is counted, as in the 2s bands of N, O and F, is left out, so its count can be short.", "Energies are from the Fermi level, and states are counted down to −12 eV. A shell may have gaps between its marks, so its centre is a mean and needn't be a level. Weight in a distant band can pull a mark far out, and the centre too.", "The U lowers the filled states of the shell that it acts on and raises the empty ones, so these figures depend on its size.", "Densities of states are of both spins, and are converged to about 5%, except beside narrow peaks and in dips. Those at the Fermi level are averaged over about 0.1 eV, so beside a steep edge they take in its tail.", "The rest of the states lies in shells that aren't named, such as most elements' outer s, or in no orbital, as between the atoms. Most metals' empty p shells aren't projected on, so their neighbours' counts and shares take in part of that weight.", "These states are calculated without spin–orbit coupling, which would split Pt 5d.", "The remaining notes are on the crystal's structure and ground state.", "r²SCAN+U can choose the wrong magnetic order, or give one to a crystal that really has none."], "caution": "The crystal's structure or ground state is in some doubt; see the notes after the results.", "structure": {"cell": {"a": 5.384, "b": 9.32, "c": 5.604, "beta": 109.09}, "sites": [["Na", "2a", 0, 0, 0], ["Na", "2a", 0, 0.3163, 0], ["Na", "2a", 0, 0.6588, 0], ["Na", "2b", 0, 0.1578, 0.5], ["Fe", "2b", 0, 0.4909, 0.5], ["Pt", "2b", 0, 0.8253, 0.5], ["O", "4c", 0.2034, 0.6597, 0.708], ["O", "4c", 0.2485, 0.4731, 0.2914], ["O", "4c", 0.2433, 0.8413, 0.2931]], "relaxed_in": "r²SCAN+U (U = 2.5 eV on Fe)", "starting_structure": "a guess, made by putting other elements into another crystal's structure, and relaxing or resizing it with learned potentials"}, "values": {"filled_shells": {"Fe 3d": {"electrons_per_atom": 5.6, "centre_eV": -5.97, "lower_mark_eV": -6.9, "upper_mark_eV": -2.1}, "Pt 5d": {"electrons_per_atom": 7.5, "centre_eV": -4.1, "lower_mark_eV": -6.0, "upper_mark_eV": -0.4}, "O 2p": {"electrons_per_atom": 5.1, "centre_eV": -2.76, "lower_mark_eV": -5.6, "upper_mark_eV": -0.7}}, "states_at_the_fermi_level_per_eV_per_atom": 0.49, "mean_states_per_eV_per_atom_in_ranges_from_the_fermi_level": {"−1.5 to 0 eV": 0.48, "−0.3 to 0 eV": 0.5, "0 to 0.3 eV": 0.28, "0 to 1.5 eV": 0.056}, "shares_at_the_fermi_level_percent": {"O 2p": 62, "Pt 5d": 30, "Fe 3d": 5, "the rest": 4}, "states_at_the_fermi_level_per_eV_per_atom_of_its_element": {"Fe 3d": 0.28, "Pt 5d": 1.75, "O 2p": 0.62}}, "ground_state": {"method": "r²SCAN+U", "program": "our DFT code", "energy_above_hull_meV_per_atom": 16, "magnetic_order": "ferrimagnetic", "kind_of_order_is_decided_in_this_method": false}, "notes_on_the_results": {"notes": ["Within 1.5 eV of the Fermi level the density of states, per eV and atom and averaged over about 0.1 eV, is highest (1.18) at the lower end of that range. Within 1.5 eV of the Fermi level it is lowest (0.000) at +1.25 eV.", "The remaining notes are on the crystal's structure and ground state.", "The magnetic order is undecided, since the lowest states are too close to rank with confidence.", "The electrons with a U may settle in several states, and this is the lowest that a search found in this cell.", "The ground state's Fermi level lies about 0.2 eV below a gap of about 2.0 eV, with 1 hole between them for every 12 atoms.", "The crystal comes out as a metal with its U, which suits insulators: a U favours moments, and an order of charges or orbitals that would open a gap can be missed."]}, "run_times": {"this_property": ["Our DFT code, r²SCAN+U single point with density of states (12 atoms, 448 k-points, 2,925-point k-mesh for the density of states, spin-polarised): 1.7 min on 16 vCPUs (AMD EPYC)."]}}